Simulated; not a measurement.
{"formula": "YZrPSe", "space_group": "R3m", "property": "optical response and colour of a metal", "method": {"name": "r²SCAN", "program": "dft", "known_error": "In our tests on 21 metals, its reflectance near 633 nm missed the measured one by 4 percentage points in the median, but by 19 to 28 in copper, TiN and AuAl₂, and in an earlier test by 38 in VN."}, "notes": ["The spectrum is that of independent particles, without local fields or spin–orbit coupling. The free electrons' damping isn't calculated, but taken as 0.1 eV. The transitions between bands are smeared by 0.1 eV, and their lifetimes, which would smooth peaks and dips, are left out.", "A reflectance is a flat surface's at normal incidence, and the colour is that of its mirror reflection in daylight. They and ε are means over polarisations. The film is free-standing and has that mean ε, and the sunlight is AM1.5G. The sphere is far smaller than the wavelength, and a value for a range is a mean over photon energy. The dip is the lowest clear local minimum from 390 to 750 nm, and its place is only rough.", "The lowest plasmon is taken as the first energy at which ε₁ rises through zero with an ε₂ under 2, or under 5 if that zero is sharp. The strongest peak of energy loss can lie far higher. Over 8 eV ε₁ often grazes zero, so the plasmon can be many eV wide, and another zero could have counted. Its energy hasn't been tested against measurement."], "values": {"unscreened_plasma_energy_of_free_electrons_eV": 2.15, "least_unscreened_plasma_energy_over_polarisations_eV": 1.37, "polarisation_of_plasmon_and_onset": "across c", "lowest_plasmon_eV": 17.77, "interband_onset_eV": null, "reflectance_percent": {"450 nm": 27, "550 nm": 31, "633 nm": 44, "650 nm": 46}, "permittivity_at_633_nm": {"ε1": 0.28, "ε2": 9.3}, "dip_in_reflectance": {"wavelength_nm": 440, "reflectance_percent": 26}, "interband_ε2": {"0.5 eV": 68, "0.75 eV": 44, "1 eV": 28, "1.25 eV": 21, "1.5 eV": 16, "2 eV": 9.3, "3 eV": 6.1, "5 eV": 9.5}, "colour_CIELAB": {"L*": 65, "a*": 10, "b*": 10, "C*": 14}, "sunlight_absorbed_by_an_opaque_piece_percent": 52, "daylight_through_a_10_nm_film_percent": 50, "width_of_hyperbolic_range_eV": 0.0, "absorption_of_a_small_sphere_in_water_um2_per_um3": {"400 to 700 nm": 20, "700 to 1350 nm": 7.9}, "mean_interband_ε2_from_800_to_2500_nm": 33}, "structure": {"cell": {"a": 3.831, "c": 20.298}, "sites": [["Y", "3a", 0, 0, 0], ["Zr", "3a", 0, 0, 0.1883], ["P", "3a", 0, 0, 0.5878], ["Se", "3a", 0, 0, 0.7662]], "relaxed_in": "r²SCAN", "starting_structure": "a calculated one from the Alexandria database"}, "ground_state": {"method": "r²SCAN", "program": "dft", "energy_above_hull_meV_per_atom": 100, "magnetic_order": "none"}, "notes_on_the_results": {"notes": ["The free electrons' plasma energy is 2.15 eV (2.4 across c and 1.4 along c). The plasmon is given for light polarised across c, where the crystal conducts best. That polarisation's ε₁ first rises through zero at 0.27 eV, but with an ε₂ of 62 that is too damped to count as a plasmon. The lowest zero that is sharp, or has little loss, is the plasmon at 17.77 eV.", "Up to 8 eV, the mean ε₂ of the transitions between bands has local peaks of 69 at 0.5 eV, 9.9 at 4.0 eV and 8.2 at 6.7 eV. For light polarised across c, the ε₂ of the transitions between bands is already over 1 at 0.3 eV, the lowest energy that is looked at, so no onset is given. A clear window, in which it stays under 1 just above the plasmon, is looked for only where the plasmon lies under 5 eV.", "At 633 nm, by axis, ε is −2.2 + 6.9i across c and 5.1 + 14i along c.", "Between 0.5 and 5 eV, a small sphere of it in water absorbs with its most prominent peak at 2.16 eV, where its cross-section for each volume is 25 μm² per μm³ and ε is 0.03 + 5.6i for the polarisation that absorbs most. By 5 eV that cross-section has risen further, to 41. The sphere's plasmon needs ε₁ near −3.5 and a small ε₂.", "From 0.60 eV to 2.15 eV, ε₁ is negative for one polarisation and positive for another, and that is the widest of several such stretches. But to count as hyperbolic it has to be larger in size than ε₂ in both, and no such range is 0.05 eV wide. Within that stretch it comes nearest at 1.88 eV, where ε is −3.2 + 7.6i across c and 5.3 + 13i along c."]}, "run_times": {"this_property": ["r²SCAN single point with independent-particle optics (4 atoms, 864 k-points, 59 bands, k·p interpolation between the k-points): 65 s on 4 vCPUs (Intel Xeon)."]}}